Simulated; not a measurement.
{"title": "AsH₃(g) + Cl* → AsH₂* + HCl(g), at a surface Si atom on Cl-covered Si(110)", "sort": "exchange with a surface group", "process": "epitaxy on Si from the vapour, or its doping, pretreatment or contamination", "equation": "AsH₃(g) + Cl* → AsH₂* + HCl(g)", "surface": "Cl-covered Si(110): unreconstructed. Each dangling bond bears Cl. That layer is crowded, so taking an atom from it also relieves strain. The site is a surface Si atom. In the equation, * marks a group on the surface.", "molecules": ["arsine"], "series": [{"series": "exchange with a surface group, as the reaction changes (crystal: Si; face: (110); cover of the other sites: Cl; at a surface Si atom)", "what_changes": "the reaction", "here": "AsH₃(g) + Cl* → AsH₂* + HCl(g)"}, {"series": "exchange with a surface group, as the face changes (reaction: AsH₃(g) + Cl* → AsH₂* + HCl(g); crystal: Si; cover of the other sites: Cl; at a surface Si atom)", "what_changes": "the face", "here": "(110)"}, {"series": "exchange with a surface group, as the crystal changes (reaction: AsH₃(g) + Cl* → AsH₂* + HCl(g); face: (110); cover of the other sites: Cl)", "what_changes": "the crystal", "here": "Si, at a surface Si atom"}], "method": {"slab": "The slab has 5 atomic layers, and was built at the bulk's r²SCAN+rVV10 lattice constants. Its lowest layer is held, as is the underside's ending of H. The top's reconstruction and cover were chosen, and weren't tested against others. For this record DFT relaxed all but the 24 held atoms of the slab's 84 (Si₆₀H₁₂Cl₁₂), in a periodic cell of 11.53 by 10.87 Å at 90° (1.25 nm²) that is 27.5 Å high. Any DFT that went into making the slab beforehand, as for its lattice constants, was done in our DFT code, another plane-wave PAW code.", "dft": "Plane-wave PAW DFT in VASP 6.6.1, with a cutoff of 500 eV, a 2×2 mesh of k-points shifted from Γ by 0.5 and 0.5 of a step, Gaussian smearing of 0.02 eV and a dipole correction. Each gas is one molecule in a box, at the same cutoff. The PAW datasets are VASP's As_d, Cl_h, H_GW and Si, whose projectors are applied in real space on slabs. Structures were converged on r²SCAN+rVV10's own forces, to 0.03 eV/Å unless a doubt says otherwise, by our optimiser, in which a learned potential only chooses the next point. Each energy is then a single point from a fresh start, with its total moment held at a whole number. Where a closed shell on a slab had orbitals that polarise easily, or a narrow gap, a start with opposed moments was tried too, and a triplet if that won, if the gap was narrow or, in r²SCAN+rVV10, if one atom had filled and empty levels close together. A molecule with a small gap was tried at other total moments. Other methods began from r²SCAN+rVV10's moments, and on a slab kept an open shell's total. The lowest state is given, and that search can miss a lower one. The values in HSE06-D3(BJ), rev-vdW-DF2 and RPBE are such single points on r²SCAN+rVV10's structures, and not those methods' own minima or saddles. RPBE has no dispersion term, so can put a state that dispersion binds, as it does a large adsorbed molecule, far too high. Short launches in RPBE start each run, seed its spins, and print the charges of r²SCAN+rVV10's orbitals, which they then hold still. Their energies and forces, of which VASP can warn, aren't used.", "search": "Paths were searched with the potential PET-MAD (PET-MAD-S 1.6, learned from r²SCAN without spin), with D3(BJ) added. From 1 choice of reacting atoms it relaxed 100 poses with the bonds half made, tried to climb from 6 of them to saddles, and drove the bonds from 10 other starts, and found 15 paths, repeats included. 2 of the lowest paths were then tried in DFT. The record gives one that runs downhill from the gas if there is one, and otherwise the lowest, preferring those without side reactions. Each saddle has a negative curvature in DFT, and was followed down on both sides. A lower path, or another reaction altogether, may exist. Any barrier between the gas and the path's start wasn't searched for in DFT.", "clusters": "A value “on a cluster” is the slab's in HSE06-D3(BJ), plus the named method's less HSE06-D3(BJ)'s on H12AsClSi4, which is cut from each structure around the reacting atoms, with H on its 9 cut bonds. A gas is its own cluster. Those runs are PySCF's, all-electron and scalar-relativistic (X2C), with density fitting and no counterpoise correction. The functionals are in x2c-TZVPPall with added diffuse functions, and the VV10 and rVV10 terms are evaluated on densities that were converged without them. CCSD(T) is on restricted Hartree–Fock orbitals in x2c-TZVPPall, with a frozen core, and without the empty natural orbitals that MP2 and HSE06 hardly fill. MP2 adds those orbitals and the step to x2c-QZVPPall with diffuse functions, without extrapolating. Whatever the cluster leaves out, such as most of a molecule's binding by dispersion, stays the hybrid's. As a test of the cut, the change from r²SCAN+rVV10 to HSE06-D3(BJ) in the barrier differs by 0.16 eV between cluster and slab, or 5% of that value. In six other cases, ωB97M-V's values on a cluster lay a mean 0.07 eV (6%) from its values on the whole slab in our DFT code, mostly binding more, and 0.19 eV (25%) for one adsorption.", "zero_point_terms": "They are harmonic, from the vibrations of 9 atoms at and around the reacting bonds, with all the others held. Each is for r²SCAN+rVV10's own states, and needn't suit a method whose value is between others. DFT's are from central differences of 0.03 Å, which soften the turning of an X–H, so that a free H₂'s or HF's reads up to about 200i cm⁻¹. "}, "known_errors": ["This sort of step hasn't been checked against measurements. Where 17 of our saddles' energies from the gas were set against experiments, mostly for small molecules on silicon and metals, r²SCAN+rVV10 was off by 0.38 eV on average (70% of their mean size), and too low in 16. On the same structures the error was 0.30 eV (55%) in rev-vdW-DF2, 0.28 eV (51%) in RPBE. These checks, and any counts of repeated searches, are from calculations in our DFT code, another code. On our DFT code's structures for 81 cases, VASP's barriers and energies differed from that code's by a mean 0.016 eV in r²SCAN+rVV10 (1.4% of their mean size), by 0.009 eV or less in HSE06-D3(BJ) and RPBE (under 1%), and by 0.031 eV in rev-vdW-DF2 (3%). In the 38 quickest of 64 cases that were repeated whole, r²SCAN+rVV10's values differed by a median 0.013 eV (1%). But three of those searches ended with another path or site, and had values up to fourfold, or 1.5 eV, apart.", "In 94 random steps of this kind, a second search with two to four times the tries found a path more than 0.1 eV lower, or one with no barrier, in 6, where barriers averaged 1.0 eV. Six slower ones hadn't ended, and neither search can find a mechanism that wasn't among its routes.", "In our DFT code, a finer k-mesh moved barriers and reaction energies by under 0.01 eV on average (under 1%), and by 0.17 eV at most.", "Energies are electronic ones, extrapolated to no smearing, with no zero-point, thermal or entropy terms and no spin–orbit coupling. They hold for this slab and coverage, and the slab's size wasn't varied for this case."], "reacting_bonds": {"site_and_mechanism": "the two bonds swap partners", "bonds_to_form": ["As85–Si5", "H86–Cl83"], "bonds_to_break": ["As85–H86", "Si5–Cl83"]}, "outcome": "One saddle was found on the path.", "values": [{"quantity": "barrier", "definition": "The energy of the saddle less that of the path's start.", "eV": {"r²SCAN+rVV10": 3.31, "CCSD(T) on a cluster": 3.31, "HSE06-D3(BJ)": 3.12, "rev-vdW-DF2": 3.1, "RPBE": 4.01, "ωB97M-V on a cluster": 3.32}, "agreement": "The slab's 3 methods with dispersion span 0.21 eV, or 6% of r²SCAN+rVV10's value.", "zero_point_term_to_add_eV": {"r²SCAN+rVV10": 0.01}}, {"quantity": "saddle's energy from the gas", "definition": "The energy of the saddle less that of the reactants apart. It's negative where the saddle lies below the gas's level.", "eV": {"r²SCAN+rVV10": 3.13, "CCSD(T) on a cluster": 3.13, "HSE06-D3(BJ)": 2.91, "rev-vdW-DF2": 2.91, "RPBE": 4.13, "ωB97M-V on a cluster": 3.14}, "agreement": "The slab's 3 methods with dispersion agree on the sign, and span 0.22 eV, or 7% of r²SCAN+rVV10's value. RPBE, without dispersion, has the same sign as r²SCAN+rVV10.", "zero_point_term_to_add_eV": {"r²SCAN+rVV10": 0.03}}, {"quantity": "reverse barrier", "definition": "The energy of the saddle less that of the path's end.", "eV": null, "withheld_because": ["The path's end lies far above the products apart, with the same bonds, so it's a strained form, and not the product at rest.", "At the path's end the HCl is still wedged in the layer of Cl, on a flat shelf where the relaxation stopped, which is no minimum."]}, {"quantity": "largest rise", "definition": "Each method's own largest rise from one state to a later one, between the reactants and the products, among the states that it calculated. In r²SCAN+rVV10 it's from the path's start to the saddle.", "eV": {"r²SCAN+rVV10": 3.31, "CCSD(T) on a cluster": 3.31, "HSE06-D3(BJ)": 3.12, "rev-vdW-DF2": 3.1, "RPBE": 4.13, "ωB97M-V on a cluster": 3.32}, "agreement": "The slab's 3 methods with dispersion span 0.21 eV, or 6% of r²SCAN+rVV10's value.", "zero_point_term_to_add_eV": {"r²SCAN+rVV10": 0.01}}, {"quantity": "adsorption energy", "definition": "The energy of the path's start less that of the reactants apart. It's negative where the gas binds, before it reacts. Only places near the reacting sites were searched.", "eV": {"r²SCAN+rVV10": -0.18, "CCSD(T) on a cluster": -0.18, "HSE06-D3(BJ)": -0.2, "rev-vdW-DF2": -0.19, "RPBE": 0.12, "ωB97M-V on a cluster": -0.18}, "agreement": "The slab's 3 methods with dispersion agree on the sign, and span 0.02 eV, or 11% of r²SCAN+rVV10's value. RPBE, without dispersion, has the opposite sign to r²SCAN+rVV10.", "zero_point_term_to_add_eV": {"r²SCAN+rVV10": 0.02}}, {"quantity": "reaction energy", "definition": "The energy of the products apart less that of the reactants apart. It's negative where the step releases energy. The surface after was relaxed from this path's end, and may not be in its lowest form.", "eV": {"r²SCAN+rVV10": 0.4, "CCSD(T) on a cluster": 0.35, "HSE06-D3(BJ)": 0.29, "rev-vdW-DF2": 0.34, "RPBE": 0.59, "ωB97M-V on a cluster": 0.4}, "agreement": "The slab's 3 methods with dispersion agree on the sign, and span 0.11 eV, or 28% of r²SCAN+rVV10's value. RPBE, without dispersion, has the same sign as r²SCAN+rVV10.", "zero_point_term_to_add_eV": {"r²SCAN+rVV10": 0.0}}, {"quantity": "reaction energy before anything leaves", "definition": "The energy of the path's end less that of the reactants apart.", "eV": null, "withheld_because": ["The path's end lies far above the products apart, with the same bonds, so it's a strained form, and not the product at rest.", "At the path's end the HCl is still wedged in the layer of Cl, on a flat shelf where the relaxation stopped, which is no minimum."]}, {"quantity": "desorption energy of what leaves", "definition": "The energy of the products apart less that of the path's end. It includes the surface's relaxation afterwards, and no barrier to it was searched for.", "eV": null, "withheld_because": ["The path's end lies far above the products apart, with the same bonds, so it's a strained form, and not the product at rest.", "At the path's end the HCl is still wedged in the layer of Cl, on a flat shelf where the relaxation stopped, which is no minimum."]}], "rate_constants": {"about": "log₁₀ of rates in s⁻¹ over one saddle at one site, by harmonic transition-state theory. Each takes its method's energies, and r²SCAN+rVV10's quantum vibrations of the atoms that the zero-point terms cover, with those under 50 cm⁻¹ raised to that. The spread is that of the methods with dispersion. It isn't the whole error, since tunnelling, other paths, anharmonic motion and the other atoms' entropy are left out. None is given where a barrier is too low for the theory, or from a molecule that the method binds by under 3kT. They haven't been checked against measurements, and aren't rates of growth or etching.", "tables": [{"of": "From the gas over the saddle. It's for a free site and an ideal gas at 1 Torr, and holds while adsorbed molecules mostly desorb again. None is given where they would mostly fill the site.", "rates": [{"celsius": 400, "log10_per_second": {"r²SCAN+rVV10": -22.4, "CCSD(T) on a cluster": -22.4, "HSE06-D3(BJ)": -20.8, "rev-vdW-DF2": -20.8, "RPBE": -29.9, "ωB97M-V on a cluster": -22.5}, "spread_in_decades": 1.7}, {"celsius": 600, "log10_per_second": {"r²SCAN+rVV10": -16.9, "CCSD(T) on a cluster": -16.8, "HSE06-D3(BJ)": -15.6, "rev-vdW-DF2": -15.6, "RPBE": -22.6, "ωB97M-V on a cluster": -16.9}, "spread_in_decades": 1.3}, {"celsius": 800, "log10_per_second": {"r²SCAN+rVV10": -13.3, "CCSD(T) on a cluster": -13.3, "HSE06-D3(BJ)": -12.3, "rev-vdW-DF2": -12.3, "RPBE": -18.0, "ωB97M-V on a cluster": -13.4}, "spread_in_decades": 1.1}, {"celsius": 1000, "log10_per_second": {"r²SCAN+rVV10": -10.9, "CCSD(T) on a cluster": -10.9, "HSE06-D3(BJ)": -10.0, "rev-vdW-DF2": -10.0, "RPBE": -14.8, "ωB97M-V on a cluster": -10.9}, "spread_in_decades": 0.9}]}, {"of": "From the path's start over the saddle. The molecule can desorb instead, so this doesn't rank gases by how readily they react.", "rates": [{"celsius": 400, "log10_per_second": {"r²SCAN+rVV10": null, "CCSD(T) on a cluster": null, "HSE06-D3(BJ)": -13.1, "rev-vdW-DF2": null, "RPBE": null, "ωB97M-V on a cluster": null}}]}]}, "notes": ["HSE06-D3(BJ)'s exact exchange is on VASP's coarser grid (PRECFOCK = Fast). "], "states": {"about": "All of these are r²SCAN+rVV10's, unless a key names another method. An atom's number is its place in the cell, and a bonded neighbour is any atom within about 1.3 times the sum of the covalent radii, which at a saddle can be a mere contact. Energies count from the surface before the step, with any arriving gas far away. An imaginary wavenumber is from DFT's curvature along a direction that the optimiser's model gave, so its size is roughly a lower limit. Stiff vibrations are the harmonic ones above 1300 cm⁻¹, of the atoms around the reacting bonds alone. A slab's gap and edges are those of the whole thin slab at its k-points, surface states and underside included, so they aren't the material's own. Those points omit Γ, so they can overstate even the slab's gap, and serve only to compare states. Where a molecule has no bound empty level, its LUMO is a state of its box. The dipole is the whole cell's, and is positive where its positive end is on top. Bader's charges are left out where their basins were doubtful, and on a slab with covalent bonds between like atoms, where their signs can mislead. Hirshfeld's are on another scale, and are usually several times smaller. ", "in_order": [{"state": "the surface before the step", "is": "a minimum", "lengths_Å": {"Si5–Cl83": 2.05}, "bonded_neighbours_Å": {"Si5": "Cl83 2.05, Si3 2.32, Si2 2.32, Si17 2.33", "Cl83": "Si5 2.05"}, "hirshfeld_charges_e": {"Si5": 0.08, "Cl83": -0.07}, "gap_eV": {"r²SCAN+rVV10": 2.06, "HSE06-D3(BJ)": 2.5}, "band_edges_from_the_vacuum_eV": {"r²SCAN+rVV10": {"highest_filled": -6.43, "lowest_empty": -4.37}, "HSE06-D3(BJ)": {"highest_filled": -6.74, "lowest_empty": -4.24}}, "dipole_e_Å": -0.84}, {"state": "the arriving gas", "is": "a molecule of AsH₃", "lengths_Å": {"As85–H86": 1.52}, "stiff_vibrations_per_cm": [2180, 2200, 2201], "bonded_neighbours_Å": {"As85": "H88 1.52, H87 1.52, H86 1.52", "H86": "As85 1.52"}, "hirshfeld_charges_e": {"As85": 0.09, "H86": -0.03}, "homo_lumo_gap_eV": {"r²SCAN+rVV10": 6.74, "HSE06-D3(BJ)": 6.83}}, {"state": "the path's start", "is": "a minimum", "energy_eV": -0.18, "lengths_Å": {"As85–Si5": 5.27, "H86–Cl83": 3.31, "As85–H86": 1.52, "Si5–Cl83": 2.05}, "stiff_vibrations_per_cm": [2175, 2193, 2198], "bonded_neighbours_Å": {"Si5": "Cl83 2.05, Si2 2.32, Si3 2.32, Si17 2.35", "Cl83": "Si5 2.05", "As85": "H86 1.52, H88 1.52, H87 1.52", "H86": "As85 1.52"}, "hirshfeld_charges_e": {"Si5": 0.08, "Cl83": -0.06, "As85": 0.07, "H86": -0.04}, "gap_eV": {"r²SCAN+rVV10": 2.06, "HSE06-D3(BJ)": 2.5}, "dipole_e_Å": -0.83}, {"state": "the saddle", "is": "a saddle", "energy_eV": 3.13, "lengths_Å": {"As85–Si5": 2.49, "H86–Cl83": 1.35, "As85–H86": 2.0, "Si5–Cl83": 2.92}, "angles_deg": {"H86–As85–Si5": 81, "Cl83–Si5–As85": 65, "As85–H86–Cl83": 120, "Si5–Cl83–H86": 77}, "stiff_vibrations_per_cm": [2012, 2225, 2250], "bonded_neighbours_Å": {"Si5": "Si2 2.31, Si3 2.31, Si17 2.41, As85 2.49", "Cl83": "H86 1.35", "As85": "H87 1.51, H88 1.51, Si5 2.49", "H86": "Cl83 1.35"}, "hirshfeld_charges_e": {"Si5": 0.02, "Cl83": 0.02, "As85": 0.06, "H86": 0.06}, "gap_eV": {"r²SCAN+rVV10": 1.99, "HSE06-D3(BJ)": 2.43}, "dipole_e_Å": -0.6}, {"state": "the path's end", "is": "a minimum", "energy_eV": 2.93, "lengths_Å": {"As85–Si5": 2.47, "H86–Cl83": 1.3, "As85–H86": 2.77, "Si5–Cl83": 3.09}, "stiff_vibrations_per_cm": [2209, 2230, 2692], "bonded_neighbours_Å": {"Si5": "Si2 2.31, Si3 2.32, Si17 2.43, As85 2.47", "Cl83": "H86 1.30", "As85": "H88 1.51, H87 1.52, Si5 2.47", "H86": "Cl83 1.30"}, "hirshfeld_charges_e": {"Si5": 0.02, "Cl83": 0.0, "As85": 0.03, "H86": 0.05}, "gap_eV": {"r²SCAN+rVV10": 1.96, "HSE06-D3(BJ)": 2.4}, "dipole_e_Å": -0.68}, {"state": "the surface after the step", "is": "a minimum", "lengths_Å": {"As85–Si5": 2.41}, "stiff_vibrations_per_cm": [2185, 2212], "bonded_neighbours_Å": {"Si5": "Si2 2.33, Si3 2.33, Si17 2.37, As85 2.41", "As85": "H88 1.52, H87 1.52, Si5 2.41"}, "hirshfeld_charges_e": {"Si5": 0.02, "As85": 0.04}, "gap_eV": {"r²SCAN+rVV10": 2.04, "HSE06-D3(BJ)": 2.47}, "band_edges_from_the_vacuum_eV": {"r²SCAN+rVV10": {"highest_filled": -6.26, "lowest_empty": -4.22}, "HSE06-D3(BJ)": {"highest_filled": -6.57, "lowest_empty": -4.1}}, "dipole_e_Å": -0.73}, {"state": "the leaving gas", "is": "a molecule of HCl", "lengths_Å": {"H86–Cl83": 1.28}, "stiff_vibrations_per_cm": [2972], "bonded_neighbours_Å": {"Cl83": "H86 1.28", "H86": "Cl83 1.28"}, "hirshfeld_charges_e": {"Cl83": -0.11, "H86": 0.11}, "homo_lumo_gap_eV": {"r²SCAN+rVV10": 7.8, "HSE06-D3(BJ)": 8.31}}]}, "structures": {"about": "Positions in Å of the reacting groups and the atoms that hold them, with the vacuum along +z. The slab is periodic in its plane, so two bonded atoms may be printed a cell apart. The minima and saddles are r²SCAN+rVV10's.", "the path's start": "Si2 3.84 1.37 14.75; Si3 7.69 1.37 14.76; Si5 5.76 2.66 14.84; Si17 5.76 4.09 12.98; Cl83 5.76 3.26 16.81; As85 5.71 0.66 19.72; H86 6.81 1.69 19.53; H87 5.72 0.87 21.23; H88 4.62 1.70 19.54", "the saddle": "Si2 3.80 1.32 14.70; Si3 7.70 1.31 14.68; Si5 5.75 2.51 14.99; Si17 5.77 4.03 13.13; Cl83 5.86 5.21 16.10; As85 5.90 2.62 17.47; H86 6.51 4.47 17.04; H87 5.70 1.19 17.89; H88 4.47 3.05 17.69", "the path's end": "Si2 3.78 1.32 14.62; Si3 7.67 1.29 14.67; Si5 5.73 2.48 15.07; Si17 5.77 4.02 13.20; Cl83 5.93 5.13 16.65; As85 5.86 2.34 17.54; H86 7.14 4.65 16.70; H87 5.44 0.89 17.55; H88 4.44 2.82 17.73"}, "run_times": ["relaxations with the learned potential PET-MAD and D3(BJ) (84 atoms): 29 s on 8 vCPUs (AMD EPYC).", "search for the step's paths with the learned potential PET-MAD and D3(BJ) (88 atoms): 1,595 s on 16 vCPUs (AMD EPYC).", "single points of a molecule or a capped cluster in HSE06-D3(BJ), ωB97M-V, r²SCAN+rVV10, in a triple-zeta basis, in PySCF, 7 runs (2 to 18 atoms): 17 to 201 s each on 8 vCPUs (AMD EPYC, Intel Xeon).", "CCSD(T) of a molecule or a capped cluster in a triple-zeta basis, with MP2 in a quadruple-zeta one, in PySCF, 4 runs (2 to 16 atoms): 5 to 353 s each on 8 vCPUs (AMD EPYC, Intel Xeon).", "CCSD(T) of a molecule or a capped cluster in a triple-zeta basis, with MP2 in a quadruple-zeta one, in PySCF, 3 runs (18 atoms): 314 to 414 s each on 16 vCPUs (AMD EPYC)."]}